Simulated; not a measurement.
{"formula": "Fe2PdBr6Cl2", "space_group": "P-3", "property": "one free layer's structure and bands, and the energy to peel it off the crystal", "method": {"name": "r²SCAN+U+rVV10 (U = 2.5 eV on Fe), with HSE06 for the gap that is marked so", "program": "dft", "known_error": "Layers with moments or a Hubbard U are all but untested against measurement, and in our tests of r²SCAN+rVV10 on others its exfoliation energies lay within the wide scatter of measurements for three crystals and 35% under the one measurement for a fourth, the gaps of 11 monolayers were on average a fifth narrower than tunnelling spectra give on a substrate (which itself narrows them), and the ionisation energies of three dichalcogenides were within 0.15 eV of the usual values on a substrate, so that with the narrow gaps their affinities came out 0.4 to 0.6 eV too large, while wide-gap BN's ionisation energy was 1.5 eV too small. Those tests were all without HSE06."}, "notes": ["The layer's gap and levels depend on the Hubbard U, and on the program: in our tests on three such layers, two programs' gaps differed by 0.03 to 0.5 eV.", "The layer's values leave out spin–orbit coupling.", "The free layer keeps the order of spins that it has within the crystal, and no other was tried.", "The shortest contact between the crystal's layers is Br–Cl.", "The layer was relaxed with about 14 Å of vacuum between its images, keeping its symmetry, and wasn't tested for distortions or unstable vibrations. Its cell is converged to about 0.3% by its stress, with any steps made between relaxations in fixed cells.", "The space group and the ground state are the bulk crystal's, as are the sizes of the errors in the later notes, though their warnings about the method hold for the layer too.", "The remaining notes are on the crystal's structure and ground state.", "r²SCAN+U+rVV10 can choose the wrong magnetic order, or give one to a crystal that really has none."], "caution": "Some of these results are doubtful; see the notes after them.", "structure": {"free_layer": {"layer_group_in_its_standard_setting": "p-3", "cell": {"a": 6.521, "b": 6.521, "gamma": 120.0}, "columns": ["element", "x", "y", "height_Å", "moment_within_its_sphere_μB"], "atoms": [["Fe", 0.3333, 0.6667, -2.324, 3.74], ["Fe", 0.6667, 0.3333, 2.324, 3.74], ["Pd", 0.0, 0.0, 0.0, -0.97], ["Br", 0.3304, 0.011, -1.547, 0.03], ["Br", 0.6806, 0.6696, -1.547, 0.03], ["Br", 0.989, 0.3194, -1.547, 0.03], ["Br", 0.011, 0.6806, 1.547, 0.03], ["Br", 0.3194, 0.3304, 1.547, 0.03], ["Br", 0.6696, 0.989, 1.547, 0.03], ["Cl", 0.3333, 0.6667, -4.457, 0.19], ["Cl", 0.6667, 0.3333, 4.457, 0.19]], "relaxed_in": "r²SCAN+U+rVV10 (U = 2.5 eV on Fe)"}, "bulk_crystal": {"cell": {"a": 6.521, "c": 8.987}, "sites": [["Fe", "2d", "1/3", "2/3", 0.2582], ["Pd", "1a", 0, 0, 0], ["Br", "6g", -0.01, 0.3191, 0.1722], ["Cl", "2d", "1/3", "2/3", 0.4965]], "relaxed_in": "r²SCAN+U+rVV10 (U = 2.5 eV on Fe)", "starting_structure": "a calculated one from the Alexandria database"}}, "values": {"exfoliation_energy_meV_per_Å2": 12.1, "exfoliation_energy_meV_per_atom": 41, "layer_band_gap_eV": 1.19, "layer_gap_is_direct": true, "layer_least_direct_gap_within_one_spin_eV": 1.61, "layer_valence_top_at": "M", "layer_conduction_bottom_at": "M", "layer_band_gap_hse06_eV": 2.13, "layer_ionisation_energy_eV": 7.48, "layer_electron_affinity_eV": 6.28, "layer_magnetic_order": "ferrimagnetic", "layer_net_moment_μB_per_formula_unit": 8.0, "layer_thickness_between_outermost_nuclei_Å": 8.91, "layer_strain_when_freed_percent": 0.0, "layer_spacing_in_the_crystal_Å": 8.99, "shortest_contact_between_layers_Å": 3.68}, "ground_state": {"method": "r²SCAN+U+rVV10", "program": "dft", "energy_above_hull_meV_per_atom": 98, "magnetic_order": "ferrimagnetic"}, "notes_on_the_results": {"notes": ["The edges of the layer's gap belong to opposite spins.", "Where the edges lie is less sure than the gap, since other valleys may come close.", "In HSE06, by the DFT code, at the same positions and without spin–orbit coupling, the layer's gap is 2.13 eV. The crystal's gap in HSE06 is 2.06 eV.", "The remaining notes are on the crystal's structure and ground state.", "The crystal has moments on Pd, which has no U, and in our tests on such compounds the gap in r²SCAN+U+rVV10 was typically a third of HSE06's."]}, "run_times": {"this_property": ["r²SCAN+U+rVV10 single point, 6 runs (11 atoms, spin-polarised): from 10 s to 37 s (both of those: 48 k-points) on 4 vCPUs, summing to 2.1 min.", "r²SCAN+U+rVV10 single point (11 atoms, 48 k-points, spin-polarised): 13 s on 16 vCPUs (Intel Xeon).", "r²SCAN+U+rVV10 relaxation in a fixed cell (11 atoms, 16 k-points, spin-polarised, cell with vacuum, 5 steps): 17 s on 16 vCPUs (Intel Xeon).", "r²SCAN+U+rVV10 single point with band energies, 4 runs (11 atoms, 16 k-points, spin-polarised, cell with vacuum): from 18 s (bands at 42 k-points) to 51 s (bands at 105 k-points) on 16 vCPUs, summing to 2.1 min.", "HSE06 single point with band energies (11 atoms, 16 k-points, bands at 4 k-points, spin-polarised, cell with vacuum): 48 s on 32 vCPUs (AMD EPYC).", "HSE06 single point with band energies (11 atoms, 24 k-points, bands at 2 k-points, spin-polarised): 23 s on 16 vCPUs (AMD EPYC).", "Together these used 82 vCPU-minutes."]}}